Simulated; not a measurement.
{"formula": "TiNbRu", "space_group": "Cmcm", "property": "plasma frequency and Fermi velocity", "method": {"name": "r²SCAN", "program": "The DFT code and BoltzTraP2 26.3.1", "known_error": "In our tests on 28 metals, its plasma frequencies missed the measured ones by 13% in the median and were mostly too high, most of all in the magnets Fe and FeSn, at 1.7 and 2.6 times the measured."}, "notes": ["BoltzTraP2 interpolated the bands from 375 irreducible k-points. The sums over the Fermi surface are at 300 K, without spin–orbit coupling. The plasma frequency is Drude's, unscreened. All electrons are taken to have one mean free path λ, which isn't calculated. Correlations that make electrons heavier are left out."], "structure": {"cell": {"a": 3.139, "b": 13.642, "c": 4.397}, "sites": [["Ti", "4c", 0, 0.077, 0.25], ["Nb", "4c", 0, 0.7552, 0.25], ["Ru", "4c", 0, 0.4195, 0.25]], "relaxed_in": "r²SCAN", "starting_structure": "a calculated one from the Alexandria database"}, "values": {"plasma_frequency_eV": 4.89, "rms_fermi_velocity_1e5_m_per_s": 6.02, "resistivity_times_mean_free_path_1e-16_ohm_m2": 12.9, "lowest_plasma_frequency_eV": 3.37, "highest_plasma_frequency_eV": 5.58, "resistivity_times_mean_free_path_along_best_axis_1e-16_ohm_m2": 10.2, "resistivity_times_mean_free_path_along_worst_axis_1e-16_ohm_m2": 24.5}, "ground_state": {"method": "r²SCAN", "program": "dft", "energy_above_hull_meV_per_atom": 34, "magnetic_order": "none"}, "notes_on_the_results": {"notes": ["The plasma frequency is 5.58 eV along c, 5.41 along a and 3.37 along b, with a root mean square of 4.89. On their own k-mesh, these sums have 0.40 states per eV and atom at the Fermi level.", "The resistivity times λ is 10.2 × 10⁻¹⁶ Ω m² along c, 10.6 along a and 24.5 along b, with a harmonic mean of 12.9."]}, "run_times": {"this_property": ["r²SCAN single point with band energies, 2 runs (6 atoms, 450 k-points): 13 s (bands at 156 k-points) and 18 s (bands at 320 k-points) on 4 vCPUs (AMD EPYC).", "r²SCAN single point with band energies (6 atoms, 450 k-points, bands at 375 k-points): 6 s on 16 vCPUs (AMD EPYC).", "BoltzTraP2, band interpolation and Boltzmann transport, 2 runs (6 atoms, 6 bands): 7 s (156 irreducible k-points) and 8 s (375 irreducible k-points) on 4 vCPUs (Intel Xeon).", "Together these used 4.7 vCPU-minutes."]}}